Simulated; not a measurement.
{"formula": "PbSn3S4", "space_group": "Pm", "property": "spin–orbit splittings at the band edges", "method": {"name": "r²SCAN with spin–orbit coupling", "program": "dft", "known_error": "In our tests on 11 semiconductors with no atom heavier than tellurium, r²SCAN's split-off energies were typically 5% under the measured ones (in Carrier and Wei, arXiv:cond-mat/0403409), while its gaps are usually too narrow, and its spin splittings have had only one test against measurement (Sakano et al., arXiv:1205.3005)."}, "notes": ["The bands, and so the gap, were made self-consistent with spin–orbit coupling, with no atom moved.", "Coordinates of k are in the reciprocal axes of the conventional cell.", "The remaining notes are on the crystal's structure and ground state.", "The ground state's two gaps alone don't show whether spin–orbit coupling has inverted the bands.", "Without spin–orbit coupling, the gap in r²SCAN+rVV10 of a compound of Pb, Bi or Po can be far wider than the real one, as it is in PbTe and Bi₂Te₃.", "With spin–orbit coupling a gap in r²SCAN+rVV10 is usually too narrow, unless the bands are inverted, so it needn't be nearer the real one than the gap without."], "caution": "Some of these results are doubtful; see the notes after them.", "values": {"r²SCAN_gap_without_the_coupling_eV": 0.62, "r²SCAN_gap_with_the_coupling_eV": 0.49, "valence_top_at": "near k = (0.21, 0, −0.04)", "conduction_bottom_at": "near k = (0.51, 0, −0.47)", "valence_spin_splitting_meV": 6, "conduction_spin_splitting_meV": 14, "conduction_spin_splitting_coefficient_α_eV_Å": 0.29}, "structure": {"cell": {"a": 6.223, "b": 4.066, "c": 8.326, "beta": 111.25}, "sites": [["Pb", "1a", 0, 0, 0], ["Sn", "1a", 0.4807, 0, 0.5035], ["Sn", "1b", 0.4383, 0.5, 0.9548], ["Sn", "1b", 0.922, 0.5, 0.4535], ["S", "1a", 0.1705, 0, 0.6488], ["S", "1a", 0.6711, 0, 0.1512], ["S", "1b", 0.2183, 0.5, 0.3004], ["S", "1b", 0.7113, 0.5, 0.7886]], "relaxed_in": "r²SCAN+rVV10", "starting_structure": "a calculated one from the Alexandria database"}, "ground_state": {"method": "r²SCAN+rVV10", "program": "dft", "energy_above_hull_meV_per_atom": 17, "magnetic_order": "none"}, "notes_on_the_results": {"notes": ["In so narrow a gap the coupling may have inverted the bands, which this calculation doesn't check.", "Without the coupling, neither edge is a threefold level that lies clear of the other bands, so no split-off energy is given.", "Spins at the valence edge: the band's two branches lie 6.2 meV apart. The edge is a valley away from the k-points at which time reversal makes them meet, so it has no linear coefficient. Of such points the band comes nearest to the edge at Γ, 97 meV lower, near which its branches part by 2αk, with α of 0.17 eV Å roughly along [0 0 1], 0.12 along [0 1 0], and next to nothing at right angles to both.", "Spins at the conduction edge: the band's two branches lie 14 meV apart. The edge lies 0.028 Å⁻¹ from the zone-boundary point k = (0.5, 0, −0.5), where time reversal makes them meet, and 3.4 meV lower than the band there. Near that point they part by 2αk, with a linear coefficient α of 0.29 eV Å roughly along [0 0 1], 0.18 along [0 1 0], and next to nothing at right angles to both. The spins circle round the point at right angles to k, in Rashba's pattern. Their component along any one axis makes up at most 74% of their squared length, with each direction of k weighted by its splitting squared. Rashba's pattern makes up 93% of the spins' squared length, with the same weights."]}, "run_times": {"this_property": ["r²SCAN single point, 2 runs (8 atoms): 4 s (50 k-points) and 9 s (200 k-points) on 4 vCPUs (AMD EPYC).", "r²SCAN single point with band energies (8 atoms, 120 k-points, bands at 200 k-points): 14 s on 16 vCPUs (AMD EPYC).", "r²SCAN single point with band energies, 2 runs (8 atoms, 120 k-points): 11 s (bands at 45 k-points) and 13 s (bands at 20 k-points) on 4 vCPUs.", "r²SCAN+SOC single point with band energies (8 atoms, 96 k-points, with a search for the band edges over many further k-points): 37 s on 16 vCPUs (Intel Xeon).", "Together these used 16 vCPU-minutes."]}}